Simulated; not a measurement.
{"formula": "Cs2ZnBr4", "space_group": "Pnma", "property": "refractive index and optical absorption", "method": {"name": "r²SCAN+rVV10 by independent particles, moved to HSE06's gap, without excitons, local fields, phonons or spin–orbit coupling", "program": "dft", "known_error": "In our tests on 54 crystals with direct gaps over 1.2 eV, it missed the refractive index measured below the gap by 3% on average, while Abbe numbers were about a quarter too high, and absorption near the edge was often only half the measured."}, "notes": ["The onsets rest on HSE06's gap, which is too narrow in such halides, and leave out excitons, which lower a real edge and so take back part of that error. In our tests on five, that gap lay from 1.5 eV under the measured edge of absorption to 0.3 above it.", "The remaining notes are on the crystal's structure and ground state.", "The gap of a halide in r²SCAN+rVV10 is typically 25 to 35% too narrow, by our tests."], "caution": "Some of these results are doubtful; see the notes after them.", "structure": {"cell": {"a": 10.167, "b": 7.628, "c": 13.268}, "sites": [["Cs", "4c", 0.0264, 0.25, 0.1657], ["Cs", "4c", 0.3623, 0.25, 0.8971], ["Zn", "4c", 0.2609, 0.25, 0.5789], ["Br", "4c", 0.1889, 0.25, 0.4065], ["Br", "4c", 0.4953, 0.25, 0.6062], ["Br", "8d", 0.1681, -0.0067, 0.6543]], "relaxed_in": "r²SCAN+rVV10", "starting_structure": "a measured one from the Crystallography Open Database"}, "values": {"refractive_index_at_long_wavelengths": 1.74, "electronic_permittivity": 3.03, "refractive_index_at_589_nm": 1.77, "refractive_index_at_589_nm_by_polarisation": {"along a": 1.78, "along b": 1.77, "along c": 1.76}, "birefringence_at_long_wavelengths": 0.014, "birefringence_at_589_nm": 0.015, "abbe_number": 35, "onset_of_direct_absorption_at_1_per_μm_eV": 5.24, "onset_above_band_gap_eV": 0.09, "onset_of_direct_absorption_at_10_per_μm_eV": 5.88, "direct_absorption_at_589_nm_per_μm": 0, "efficiency_of_an_ideal_solar_cell_0.5_μm_thick_by_direct_absorption_percent": 0.0}, "ground_state": {"method": "r²SCAN+rVV10", "program": "dft", "energy_above_hull_meV_per_atom": 0, "magnetic_order": "none"}, "notes_on_the_results": {"notes": ["Every transition is moved up by 0.67 eV, which makes the least direct gap 5.16 eV, as in HSE06. That is also its band gap.", "The transition across r²SCAN+rVV10's least direct gap, at Γ, is allowed: its Kane energy 2|p|²/m is 2.52 eV, as a mean over polarisations (0.00 along a, 7.6 along b and 0.00 along c).", "Some polarisation reaches 1 per μm at 5.17 eV, and at 5.42 eV all of them do, a spread of 0.25 eV. By axis, it is first reached at 5.42 eV along a, 5.17 eV along b and 5.33 eV along c.", "Up to 12 eV, the mean ε₂, smoothed, has peaks of 2.3 at 6.7 eV and 4.9 at 8.0 eV.", "Spin–orbit coupling, which is left out, narrows the least direct gap by 0.12 eV, and may move the onsets by as much."]}, "run_times": {"this_property": ["HSE06 single point with band energies (28 atoms, 4 k-points, bands at 6 k-points): 34 s on 32 vCPUs (AMD EPYC).", "r²SCAN+rVV10 single point with independent-particle optics, 2 runs (28 atoms, 24 k-points): 38 s (1 k-point for the optics, 80 empty bands) and 18 min (173 empty bands) on 16 vCPUs (AMD EPYC).", "Together these used 5.2 vCPU-hours."]}}